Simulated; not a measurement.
{"formula": "Mg8Pd2Sn", "space_group": "C2/m", "property": "orbital make-up of the electronic states", "method": {"name": "r²SCAN, with Löwdin's projections of the states", "program": "our DFT code", "known_error": "In our tests on 61 crystals, our DFT code and VASP agreed within 0.05 eV on a centre and 1 point on a share nine times in ten, but another choice of orbitals often changes a share by 10 to 60% of itself, and typically moves a centre by 0.1 eV, or by 0.3 for an early metal's d and 0.7 for a metal's p."}, "notes": ["Our DFT code projects the states on free atoms' orbitals, made orthogonal by Löwdin's method, and our own script averages over energy, so counts and shares are approximate.", "A shell's centre is the mean energy of the middle 80% of its filled states, over all its element's atoms, and its marks are the means around their 10% and 90% points. Its count includes its share of the bonds, so a formally empty shell has one too.", "Energies are from the Fermi level, and states are counted down to −12 eV, or −17 for Sn 5s and Sn 5p. A shell may have gaps between its marks, so its centre is a mean and needn't be a level. Weight in a distant band can pull a mark far out, and the centre too.", "Densities of states are of both spins, and are converged to about 5%, except beside narrow peaks and in dips. Those at the Fermi level are averaged over about 0.1 eV, so beside a steep edge they take in its tail.", "These states are calculated without spin–orbit coupling, which would split Sn 5p."], "caution": "Some of these results are doubtful; see the notes after them.", "values": {"filled_shells": {"Pd 4d": {"electrons_per_atom": 9.7, "centre_eV": -3.6, "lower_mark_eV": -4.1, "upper_mark_eV": -2.9}, "Sn 5s": {"electrons_per_atom": 1.8, "centre_eV": -7.5, "lower_mark_eV": -8.7, "upper_mark_eV": -3.2}, "Sn 5p": {"electrons_per_atom": 4.3, "centre_eV": -2.63, "lower_mark_eV": -4.9, "upper_mark_eV": -0.8}}, "states_at_the_fermi_level_per_eV_per_atom": 0.32, "mean_states_per_eV_per_atom_in_ranges_from_the_fermi_level": {"−1.5 to 0 eV": 0.32, "−0.3 to 0 eV": 0.32, "0 to 0.3 eV": 0.3, "0 to 1.5 eV": 0.39}, "shares_at_the_fermi_level_percent": {"Sn 5p": 10, "Pd 4d": 4, "Sn 5s": 1, "the rest": 85}, "states_at_the_fermi_level_per_eV_per_atom_of_its_element": {"Pd 4d": 0.066, "Sn 5s": 0.043, "Sn 5p": 0.36}}, "structure": {"cell": {"a": 8.213, "b": 11.978, "c": 4.889, "beta": 103.17}, "sites": [["Mg", "4g", 0, 0.2514, 0], ["Mg", "4i", 0.3791, 0, 0.1888], ["Mg", "8j", 0.1928, 0.1344, 0.5777], ["Pd", "4h", 0, 0.3218, 0.5], ["Sn", "2a", 0, 0, 0]], "relaxed_in": "r²SCAN", "starting_structure": "a calculated one from the Alexandria database"}, "ground_state": {"method": "r²SCAN", "program": "our DFT code", "energy_above_hull_meV_per_atom": 78, "magnetic_order": "none"}, "notes_on_the_results": {"notes": ["Within 1.5 eV of the Fermi level the density of states, per eV and atom and averaged over about 0.1 eV, is highest (0.48) at +0.65 eV. Within 1.5 eV of the Fermi level it is lowest (0.28) at −0.90 eV.", "The rest of the states lies in shells that aren't named, such as most elements' outer s, or in no orbital, as between the atoms. At the Fermi level it is so large that the named shells are a poor description. Most metals' empty p shells aren't projected on, so their neighbours' counts and shares take in part of that weight.", "The remaining notes are on the crystal's structure and ground state.", "Another structure of this formula, one from Alexandria in space group Imm2, lies 18 meV per atom below the crystal."]}, "run_times": {"this_property": ["Our DFT code, r²SCAN single point with density of states (11 atoms, 288 k-points, 1,400-point k-mesh for the density of states): 77 s on 16 vCPUs (Intel Xeon)."]}}